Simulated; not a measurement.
{"formula": "ZnGa4Al5", "space_group": "Pmmm", "property": "optical response and colour of a metal", "method": {"name": "r²SCAN", "program": "dft", "known_error": "In our tests on 21 metals, its reflectance near 633 nm missed the measured one by 4 percentage points in the median, but by 19 to 28 in copper, TiN and AuAl₂, and in an earlier test by 38 in VN."}, "notes": ["The spectrum is that of independent particles, without local fields or spin–orbit coupling. The free electrons' damping isn't calculated, but taken as 0.1 eV. The transitions between bands are smeared by 0.1 eV, and their lifetimes, which would smooth peaks and dips, are left out.", "A reflectance is a flat surface's at normal incidence, and the colour is that of its mirror reflection in daylight. They and ε are means over polarisations. The film is free-standing and has that mean ε, and the sunlight is AM1.5G. The sphere is far smaller than the wavelength, and a value for a range is a mean over photon energy.", "The lowest plasmon is taken as the first energy at which ε₁ rises through zero with an ε₂ under 2, or under 5 if that zero is sharp. The strongest peak of energy loss can lie far higher. Over 8 eV ε₁ often grazes zero, so the plasmon can be many eV wide, and another zero could have counted. Its energy hasn't been tested against measurement."], "values": {"unscreened_plasma_energy_of_free_electrons_eV": 12.11, "least_unscreened_plasma_energy_over_polarisations_eV": 11.78, "polarisation_of_plasmon_and_onset": "none, as they are those of the mean ε", "lowest_plasmon_eV": 14.74, "interband_onset_eV": null, "reflectance_percent": {"450 nm": 93, "550 nm": 93, "633 nm": 92, "650 nm": 92}, "permittivity_at_633_nm": {"ε1": -64, "ε2": 23}, "interband_ε2": {"0.5 eV": 72, "0.75 eV": 34, "1 eV": 26, "1.25 eV": 37, "1.5 eV": 64, "2 eV": 19, "3 eV": 5.2, "5 eV": 0.98}, "plasmonic_quality_−ε1/ε2_at_633_nm": 2.8, "colour_CIELAB": {"L*": 97, "a*": 0, "b*": 0, "C*": 0}, "sunlight_absorbed_by_an_opaque_piece_percent": 8, "daylight_through_a_10_nm_film_percent": 7, "width_of_hyperbolic_range_eV": 0.0, "absorption_of_a_small_sphere_in_water_um2_per_um3": {"400 to 700 nm": 2.0, "700 to 1350 nm": 0.81}, "mean_interband_ε2_from_800_to_2500_nm": 40}, "structure": {"cell": {"a": 2.844, "b": 2.88, "c": 19.866}, "sites": [["Zn", "1a", 0, 0, 0], ["Ga", "2q", 0, 0, 0.1971], ["Ga", "2q", 0, 0, 0.3993], ["Al", "1h", 0.5, 0.5, 0.5], ["Al", "2t", 0.5, 0.5, 0.095], ["Al", "2t", 0.5, 0.5, 0.2981]], "relaxed_in": "r²SCAN", "starting_structure": "a calculated one from the Alexandria database"}, "ground_state": {"method": "r²SCAN", "program": "dft", "energy_above_hull_meV_per_atom": 89, "magnetic_order": "none"}, "notes_on_the_results": {"notes": ["The free electrons' plasma energy is 12.11 eV (12.3 along a, 12.3 along b and 11.8 along c). With the transitions between bands, the lowest plasmon lies at 14.74 eV, where the mean ε₁ rises through zero and ε₂, with the free electrons' part, is 0.11.", "Up to 8 eV, the mean ε₂ of the transitions between bands has a local peak of 63 at 1.5 eV. It is already over 1 at 0.3 eV, the lowest energy that is looked at, so no onset is given. A clear window, in which it stays under 1 just above the plasmon, is looked for only where the plasmon lies under 5 eV.", "Between 0.5 and 5 eV, a small sphere of it in water absorbs with its most prominent peak at 1.41 eV, where its cross-section for each volume is 1.4 μm² per μm³ and ε is −34 + 42i for the polarisation that absorbs most. By 5 eV that cross-section has risen further, to 17. The sphere's plasmon needs ε₁ near −3.5 and a small ε₂.", "The remaining notes are on the crystal's structure and ground state.", "The crystal's structure is within 0.1 Å of space group P4/mmm.", "The crystal's relaxation began in space group P-1 with 10 atoms in the primitive cell, and ended within 0.03 Å of the higher symmetry of space group Pmmm."]}, "run_times": {"this_property": ["r²SCAN single point with independent-particle optics (10 atoms, 416 k-points, 208-point k-mesh for the optics, 92 bands, k·p interpolation between the k-points): 3.8 min on 16 vCPUs (AMD EPYC)."]}}